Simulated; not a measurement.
{"material": "amorphous Al₀.₆Be₀.₄O₁.₃ on 4H-SiC", "family": "amorphous insulators on GaN and silicon carbide", "design": {"channel": "4H-SiC", "host": "Al", "guest": "Be", "share": 0.4, "nitrogen": 0}, "what": "one periodic stack of amorphous Al₀.₆Be₀.₄O₁.₃ and 4H-SiC(0001), with two interfaces", "formula": "Al32Be21C120H24O81Si120", "method": "Quenched from the melt with the learned potential PET-MAD, and partly relaxed in r²SCAN with the channel's inner planes held. The barriers use this stack's line-up, HSE06 edges for the channel, and dielectric-dependent PBE0 edges for the vibrating glass. The channel is two mirrored halves, whose backs are capped with hydrogen and face each other across a gap.", "check_against_measurements": {"summary": "Barriers for holes were compared with 18 photoemission values from three groups, mostly of simple oxides on GaN. A change of insulator within one group's values was 0.63 eV off, against 1.03 eV for predicting no change, but among the metal oxides alone it was hardly better than predicting no change. Barriers for electrons failed the same check (1.6 eV off, no better than no change), and oxynitrides, the interface's own dipole and the other properties are unchecked.", "properties": {"barrier for holes": {"bar": "missed, with an error in a change of 0.63 eV, where 0.5 was allowed and predicting no change gives 1.03", "least_change_taken_as_resolved": "0.65 eV"}}, "failed": {"barrier for electrons": "an error in a change of 1.63 eV, against a bar of 0.50 and 1.60 for predicting no change"}}, "known_limit": "Against 12 measured cases on GaN and SiC, ten of this method's conduction edges were within about 0.8 eV, as often high as low. MgO's was about 3 eV too low, and that of an oxide of Al and Ti 1.5 eV too high. So a change in the barrier for electrons between insulators was no better than predicting none.", "caveats": ["By our own rule, a cell is partly crystallised if its cations' strongest Bragg peak is over half a perfect crystal's. Glassy ones have 0.15 to 0.4 of it, and some lie between.", "The hybrid's gaps of these glasses can miss those of real films by about 2 eV either way. Silica's is 9.9 eV against a measured 8.9 (Afanas'ev and Stesmans, 2000), and MgO's barriers on GaN are 2.3 eV for holes and 0.1 for electrons, against a measured 1.2 and 2.8 (Supardan and colleagues, 2019)."], "against_photoemission": "This very pair wasn't compared. In the check's Al₂O₃ on 4H-SiC, the insulator's conduction edge over the channel's valence edge is 0.82 eV below one group's measured value, and the barrier for holes is 0.71 eV above one group's measured value. This design may miss by another amount.", "quench_ps": 14.1, "partly_crystallised": false, "strongest_bragg_peak_of_the_cations": 0.208, "barriers_ev": {"electrons": 1.69, "holes": 2.822}, "r2scan_gap_at_one_k_point_ev": 3.004, "largest_force_left_ev_angstrom": 0.061, "structure_from_learned_potential": {"lattice_angstrom": [[9.228, 5.328, 0.0], [-9.228, 5.328, 0.0], [0.0, 0.0, 44.277]], "sites_fractional": [["Si", 0.0004, 0.502, 0.6184], ["Si", 0.1745, 0.8425, 0.6195], ["Si", 0.9993, 0.9967, 0.6204], ["Si", 0.1666, 0.3369, 0.6193], ["Si", 0.3387, 0.6736, 0.6196], ["Si", 0.3319, 0.1713, 0.6184], ["Si", 0.4979, 0.5003, 0.619], ["Si", 0.6682, 0.8334, 0.6191], ["Si", 0.507, 0.0099, 0.6183], ["Si", 0.6718, 0.3378, 0.6184], ["Si", 0.8366, 0.6675, 0.6186], ["Si", 0.8386, 0.1719, 0.6192], ["C", 0.1698, 0.6716, 0.6063], ["C", 0.3372, 0.0067, 0.6044], ["C", 0.1632, 0.1675, 0.6052], ["C", 0.3339, 0.5036, 0.6051], ["C", 0.504, 0.8386, 0.6051], ["C", 0.5018, 0.3358, 0.6055], ["C", 0.6675, 0.6659, 0.6051], ["C", 0.8351, 0.001, 0.6061], ["C", 0.6732, 0.1732, 0.6041], ["C", 0.8356, 0.5031, 0.6041], ["C", 0.0034, 0.8345, 0.6051], ["C", 0.0034, 0.3378, 0.6041], ["Si", 0.1673, 0.6676, 0.5625], ["Si", 0.3337, 0.0011, 0.562], ["Si", 0.1652, 0.1663, 0.5623], ["Si", 0.3332, 0.5007, 0.5622], ["Si", 0.5008, 0.8342, 0.5622], ["Si", 0.5003, 0.3336, 0.5622], ["Si", 0.6665, 0.6662, 0.5622], ["Si", 0.8337, 0.0002, 0.5626], ["Si", 0.6679, 0.1678, 0.5618], ["Si", 0.8336, 0.5004, 0.5617], ["Si", 0.0008, 0.8337, 0.5622], ["Si", 0.0006, 0.334, 0.5619], ["C", 0.1667, 0.5, 0.548], ["C", 0.3333, 0.8333, 0.548], ["C", 0.1667, 1.0, 0.548], ["C", 0.3333, 0.3333, 0.548], ["C", 0.5, 0.6667, 0.548], ["C", 0.5, 0.1667, 0.548], ["C", 0.6667, 0.5, 0.548], ["C", 0.8333, 0.8333, 0.548], ["C", 0.6667, 1.0, 0.548], ["C", 0.8333, 0.3333, 0.548], ["C", 0.0, 0.6667, 0.548], ["C", 0.0, 0.1667, 0.548], ["Si", 0.1667, 0.5, 0.5052], ["Si", 0.3333, 0.8333, 0.5052], ["Si", 0.1667, 1.0, 0.5052], ["Si", 0.3333, 0.3333, 0.5052], ["Si", 0.5, 0.6667, 0.5052], ["Si", 0.5, 0.1667, 0.5052], ["Si", 0.6667, 0.5, 0.5052], ["Si", 0.8333, 0.8333, 0.5052], ["Si", 0.6667, 1.0, 0.5052], ["Si", 0.8333, 0.3333, 0.5052], ["Si", 0.0, 0.6667, 0.5052], ["Si", 0.0, 0.1667, 0.5052], ["C", 0.1667, 0.6667, 0.491], ["C", 0.3333, 0.0, 0.491], ["C", 0.1667, 0.1667, 0.491], ["C", 0.3333, 0.5, 0.491], ["C", 0.5, 0.8333, 0.491], ["C", 0.5, 0.3333, 0.491], ["C", 0.6667, 0.6667, 0.491], ["C", 0.8333, 0.0, 0.491], ["C", 0.6667, 0.1667, 0.491], ["C", 0.8333, 0.5, 0.491], ["C", 0.0, 0.8333, 0.491], ["C", 0.0, 0.3333, 0.491], ["Si", 0.1667, 0.6667, 0.4483], ["Si", 0.3333, 0.0, 0.4483], ["Si", 0.1667, 0.1667, 0.4483], ["Si", 0.3333, 0.5, 0.4483], ["Si", 0.5, 0.8333, 0.4483], ["Si", 0.5, 0.3333, 0.4483], ["Si", 0.6667, 0.6667, 0.4483], ["Si", 0.8333, 0.0, 0.4483], ["Si", 0.6667, 0.1667, 0.4483], ["Si", 0.8333, 0.5, 0.4483], ["Si", 0.0, 0.8333, 0.4483], ["Si", 0.0, 0.3333, 0.4483], ["C", 1.0, 0.5, 0.4342], ["C", 0.1667, 0.8333, 0.4342], ["C", 0.0, 0.0, 0.4342], ["C", 0.1667, 0.3333, 0.4342], ["C", 0.3333, 0.6667, 0.4342], ["C", 0.3333, 0.1667, 0.4342], ["C", 0.5, 0.5, 0.4342], ["C", 0.6667, 0.8333, 0.4342], ["C", 0.5, 1.0, 0.4342], ["C", 0.6667, 0.3333, 0.4342], ["C", 0.8333, 0.6667, 0.4342], ["C", 0.8333, 0.1667, 0.4342], ["Si", 1.0, 0.5, 0.3915], ["Si", 0.1667, 0.8333, 0.3915], ["Si", 0.0, 0.0, 0.3915], ["Si", 0.1667, 0.3333, 0.3915], ["Si", 0.3333, 0.6667, 0.3915], ["Si", 0.3333, 0.1667, 0.3915], ["Si", 0.5, 0.5, 0.3915], ["Si", 0.6667, 0.8333, 0.3915], ["Si", 0.5, 1.0, 0.3915], ["Si", 0.6667, 0.3333, 0.3915], ["Si", 0.8333, 0.6667, 0.3915], ["Si", 0.8333, 0.1667, 0.3915], ["C", 0.1667, 0.6667, 0.3772], ["C", 0.3333, 0.0, 0.3772], ["C", 0.1667, 0.1667, 0.3772], ["C", 0.3333, 0.5, 0.3772], ["C", 0.5, 0.8333, 0.3772], ["C", 0.5, 0.3333, 0.3772], ["C", 0.6667, 0.6667, 0.3772], ["C", 0.8333, 0.0, 0.3772], ["C", 0.6667, 0.1667, 0.3772], ["C", 0.8333, 0.5, 0.3772], ["C", 0.0, 0.8333, 0.3772], ["C", 0.0, 0.3333, 0.3772], ["H", 0.1667, 0.6667, 0.3531], ["H", 0.3333, 0.0, 0.3531], ["H", 0.1667, 0.1667, 0.3531], ["H", 0.3333, 0.5, 0.3531], ["H", 0.5, 0.8333, 0.3531], ["H", 0.5, 0.3333, 0.3531], ["H", 0.6667, 0.6667, 0.3531], ["H", 0.8333, 0.0, 0.3531], ["H", 0.6667, 0.1667, 0.3531], ["H", 0.8333, 0.5, 0.3531], ["H", 0.0, 0.8333, 0.3531], ["H", 0.0, 0.3333, 0.3531], ["Si", 0.9971, 0.4984, 0.0012], ["Si", 0.1542, 0.8289, 0.9982], ["Si", 0.9955, 0.9997, 0.0015], ["Si", 0.1691, 0.3363, 0.0001], ["Si", 0.3372, 0.6661, 0.9974], ["Si", 0.3325, 0.1689, 0.0004], ["Si", 0.5001, 0.503, 0.0001], ["Si", 0.665, 0.8375, 0.0002], ["Si", 0.5015, 0.0026, 0.9988], ["Si", 0.6649, 0.3367, 0.002], ["Si", 0.8273, 0.6635, 0.001], ["Si", 0.8407, 0.1729, 0.9999], ["C", 0.167, 0.6678, 0.0118], ["C", 0.3292, 0.9977, 0.0121], ["C", 0.1657, 0.1672, 0.0142], ["C", 0.3342, 0.5016, 0.0139], ["C", 0.497, 0.8353, 0.0136], ["C", 0.4981, 0.3352, 0.015], ["C", 0.6651, 0.6691, 0.0143], ["C", 0.8324, 0.0039, 0.0146], ["C", 0.6688, 0.1694, 0.0133], ["C", 0.8319, 0.5004, 0.0156], ["C", 0.9941, 0.832, 0.0146], ["C", 0.0034, 0.3369, 0.015], ["Si", 0.1675, 0.6674, 0.056], ["Si", 0.3322, 0.9988, 0.0561], ["Si", 0.1668, 0.167, 0.0569], ["Si", 0.3336, 0.5005, 0.0567], ["Si", 0.4989, 0.8336, 0.0564], ["Si", 0.4994, 0.3338, 0.0573], ["Si", 0.6664, 0.6671, 0.0569], ["Si", 0.833, 0.0008, 0.0571], ["Si", 0.6672, 0.1668, 0.0567], ["Si", 0.833, 0.4999, 0.0576], ["Si", 0.999, 0.833, 0.0571], ["Si", 0.0007, 0.334, 0.0573], ["C", 0.1667, 0.5, 0.071], ["C", 0.3333, 0.8333, 0.071], ["C", 0.1667, 1.0, 0.071], ["C", 0.3333, 0.3333, 0.071], ["C", 0.5, 0.6667, 0.071], ["C", 0.5, 0.1667, 0.071], ["C", 0.6667, 0.5, 0.071], ["C", 0.8333, 0.8333, 0.071], ["C", 0.6667, 1.0, 0.071], ["C", 0.8333, 0.3333, 0.071], ["C", 0.0, 0.6667, 0.071], ["C", 0.0, 0.1667, 0.071], ["Si", 0.1667, 0.5, 0.1137], ["Si", 0.3333, 0.8333, 0.1137], ["Si", 0.1667, 1.0, 0.1137], ["Si", 0.3333, 0.3333, 0.1137], ["Si", 0.5, 0.6667, 0.1137], ["Si", 0.5, 0.1667, 0.1137], ["Si", 0.6667, 0.5, 0.1137], ["Si", 0.8333, 0.8333, 0.1137], ["Si", 0.6667, 1.0, 0.1137], ["Si", 0.8333, 0.3333, 0.1137], ["Si", 0.0, 0.6667, 0.1137], ["Si", 0.0, 0.1667, 0.1137], ["C", 0.1667, 0.6667, 0.128], ["C", 0.3333, 0.0, 0.128], ["C", 0.1667, 0.1667, 0.128], ["C", 0.3333, 0.5, 0.128], ["C", 0.5, 0.8333, 0.128], ["C", 0.5, 0.3333, 0.128], ["C", 0.6667, 0.6667, 0.128], ["C", 0.8333, 0.0, 0.128], ["C", 0.6667, 0.1667, 0.128], ["C", 0.8333, 0.5, 0.128], ["C", 0.0, 0.8333, 0.128], ["C", 0.0, 0.3333, 0.128], ["Si", 0.1667, 0.6667, 0.1706], ["Si", 0.3333, 0.0, 0.1706], ["Si", 0.1667, 0.1667, 0.1706], ["Si", 0.3333, 0.5, 0.1706], ["Si", 0.5, 0.8333, 0.1706], ["Si", 0.5, 0.3333, 0.1706], ["Si", 0.6667, 0.6667, 0.1706], ["Si", 0.8333, 0.0, 0.1706], ["Si", 0.6667, 0.1667, 0.1706], ["Si", 0.8333, 0.5, 0.1706], ["Si", 0.0, 0.8333, 0.1706], ["Si", 0.0, 0.3333, 0.1706], ["C", 1.0, 0.5, 0.1847], ["C", 0.1667, 0.8333, 0.1847], ["C", 0.0, 0.0, 0.1847], ["C", 0.1667, 0.3333, 0.1847], ["C", 0.3333, 0.6667, 0.1847], ["C", 0.3333, 0.1667, 0.1847], ["C", 0.5, 0.5, 0.1847], ["C", 0.6667, 0.8333, 0.1847], ["C", 0.5, 1.0, 0.1847], ["C", 0.6667, 0.3333, 0.1847], ["C", 0.8333, 0.6667, 0.1847], ["C", 0.8333, 0.1667, 0.1847], ["Si", 1.0, 0.5, 0.2275], ["Si", 0.1667, 0.8333, 0.2275], ["Si", 0.0, 0.0, 0.2275], ["Si", 0.1667, 0.3333, 0.2275], ["Si", 0.3333, 0.6667, 0.2275], ["Si", 0.3333, 0.1667, 0.2275], ["Si", 0.5, 0.5, 0.2275], ["Si", 0.6667, 0.8333, 0.2275], ["Si", 0.5, 1.0, 0.2275], ["Si", 0.6667, 0.3333, 0.2275], ["Si", 0.8333, 0.6667, 0.2275], ["Si", 0.8333, 0.1667, 0.2275], ["C", 0.1667, 0.6667, 0.2417], ["C", 0.3333, 0.0, 0.2417], ["C", 0.1667, 0.1667, 0.2417], ["C", 0.3333, 0.5, 0.2417], ["C", 0.5, 0.8333, 0.2417], ["C", 0.5, 0.3333, 0.2417], ["C", 0.6667, 0.6667, 0.2417], ["C", 0.8333, 0.0, 0.2417], ["C", 0.6667, 0.1667, 0.2417], ["C", 0.8333, 0.5, 0.2417], ["C", 0.0, 0.8333, 0.2417], ["C", 0.0, 0.3333, 0.2417], ["H", 0.1667, 0.6667, 0.2659], ["H", 0.3333, 0.0, 0.2659], ["H", 0.1667, 0.1667, 0.2659], ["H", 0.3333, 0.5, 0.2659], ["H", 0.5, 0.8333, 0.2659], ["H", 0.5, 0.3333, 0.2659], ["H", 0.6667, 0.6667, 0.2659], ["H", 0.8333, 0.0, 0.2659], ["H", 0.6667, 0.1667, 0.2659], ["H", 0.8333, 0.5, 0.2659], ["H", 0.0, 0.8333, 0.2659], ["H", 0.0, 0.3333, 0.2659], ["O", 0.3782, 0.9767, 0.8046], ["O", 0.3931, 0.5901, 0.71], ["O", 0.9844, 0.2004, 0.9061], ["O", 0.3583, 0.3819, 0.9134], ["Al", 0.3995, 0.1353, 0.8238], ["Al", 0.1585, 0.9421, 0.8701], ["Al", 0.7164, 0.298, 0.845], ["O", 0.0972, 0.4853, 0.8009], ["Be", 0.0438, 0.3704, 0.827], ["Be", 0.1596, 0.7248, 0.7412], ["Al", 0.9428, 0.4938, 0.7838], ["Be", 0.1808, 0.0202, 0.671], ["Al", 0.6127, 0.1853, 0.6786], ["Al", 0.2501, 0.2292, 0.7716], ["Al", 0.0909, 0.9611, 0.7341], ["O", 0.1507, 0.11, 0.923], ["O", 0.8296, 0.0609, 0.8614], ["Al", 0.7231, 0.6915, 0.9029], ["O", 0.7412, 0.0006, 0.9134], ["Be", 0.8333, 0.5068, 0.6713], ["Al", 0.312, 0.4403, 0.875], ["O", 0.277, 0.6846, 0.7549], ["O", 0.2032, 0.0489, 0.7042], ["Al", 0.7485, 0.7535, 0.7395], ["Al", 0.3631, 0.0065, 0.7657], ["Be", 0.5359, 0.0427, 0.7194], ["Be", 0.8182, 0.4616, 0.9024], ["O", 0.7401, 0.6693, 0.8625], ["O", 0.4376, 0.8565, 0.8522], ["O", 0.0673, 0.0369, 0.8626], ["Be", 0.9222, 0.0415, 0.7732], ["O", 0.81, 0.4588, 0.8662], ["O", 0.2876, 0.5653, 0.9005], ["Al", 0.588, 0.8788, 0.9323], ["O", 0.5617, 0.7051, 0.9123], ["O", 0.1897, 0.8823, 0.7512], ["Be", 0.6578, 0.4989, 0.9503], ["O", 0.3565, 0.6555, 0.961], ["O", 0.1594, 0.8799, 0.9067], ["O", 0.9492, 0.6081, 0.9149], ["Be", 0.8201, 0.5137, 0.7394], ["Al", 0.8358, 0.2505, 0.7342], ["Be", 0.3143, 0.2194, 0.9268], ["O", 0.4554, 0.8822, 0.9069], ["Be", 0.5018, 0.3735, 0.8979], ["Al", 0.8372, 0.8056, 0.6795], ["O", 0.201, 0.8714, 0.6568], ["Al", 0.1163, 0.1672, 0.8337], ["O", 0.8653, 0.2866, 0.8278], ["O", 0.8472, 0.5045, 0.7052], ["O", 0.9182, 0.8548, 0.7174], ["O", 0.8235, 0.115, 0.7601], ["O", 0.982, 0.4872, 0.6556], ["Al", 0.47, 0.0021, 0.8765], ["O", 0.5274, 0.015, 0.7547], ["O", 0.6471, 0.1535, 0.872], ["O", 0.0787, 0.0907, 0.7581], ["O", 0.8403, 0.6588, 0.6563], ["O", 0.8153, 0.6318, 0.9638], ["Be", 0.4441, 0.8652, 0.8167], ["Al", 0.0643, 0.9245, 0.935], ["Al", 0.5663, 0.5632, 0.8438], ["O", 0.1716, 0.3324, 0.9631], ["Be", 0.9646, 0.6309, 0.9497], ["O", 0.1623, 0.3423, 0.657], ["O", 0.9951, 0.3699, 0.7119], ["O", 0.5837, 0.7668, 0.751], ["O", 0.3508, 0.1746, 0.9632], ["O", 0.3535, 0.3287, 0.708], ["O", 0.0461, 0.7518, 0.8601], ["O", 0.7451, 0.5944, 0.755], ["O", 0.8931, 0.856, 0.91], ["Al", 0.8725, 0.6254, 0.8471], ["O", 0.5135, 0.5072, 0.9626], ["O", 0.3108, 0.1798, 0.6552], ["Al", 0.9208, 0.02, 0.8897], ["O", 0.6295, 0.624, 0.8069], ["O", 0.5767, 0.2706, 0.8223], ["O", 0.6647, 0.5041, 0.914], ["O", 0.6509, 0.3421, 0.9641], ["O", 0.48, 0.1492, 0.7056], ["Al", 0.5084, 0.178, 0.9468], ["Be", 0.7458, 0.6009, 0.7892], ["Be", 0.3418, 0.3305, 0.6733], ["O", 0.5192, 0.0336, 0.6542], ["Be", 0.0579, 0.7249, 0.8954], ["O", 0.2954, 0.4185, 0.764], ["O", 0.6508, 0.9672, 0.8047], ["O", 0.9987, 0.9666, 0.6577], ["Be", 0.3593, 0.1806, 0.7166], ["O", 0.6608, 0.8464, 0.9645], ["O", 0.8603, 0.5746, 0.8084], ["Al", 0.2905, 0.7939, 0.6805], ["O", 0.5184, 0.0267, 0.9612], ["O", 0.441, 0.8745, 0.7057], ["O", 0.4637, 0.3964, 0.8637], ["Be", 0.348, 0.4454, 0.7271], ["O", 0.15, 0.6843, 0.7049], ["O", 0.4395, 0.6099, 0.8554], ["Al", 0.04, 0.1785, 0.9426], ["O", 0.0987, 0.804, 0.9618], ["Al", 0.2767, 0.5688, 0.7827], ["Al", 0.6212, 0.7812, 0.7906], ["Be", 0.6636, 0.0348, 0.7708], ["O", 0.2652, 0.1859, 0.8118], ["O", 0.8048, 0.3632, 0.7598], ["O", 0.9729, 0.4912, 0.9639], ["Be", 0.8869, 0.3401, 0.9468], ["O", 0.671, 0.8102, 0.656], ["O", 0.6879, 0.3496, 0.6562], ["O", 0.4593, 0.2148, 0.9121], ["O", 0.6747, 0.6956, 0.7015], ["O", 0.4284, 0.7159, 0.8018], ["Al", 0.4296, 0.7452, 0.7319], ["O", 0.8778, 0.2013, 0.9631], ["O", 0.3628, 0.1704, 0.7559], ["Be", 0.0086, 0.54, 0.7143], ["O", 0.9919, 0.0039, 0.9643], ["O", 0.813, 0.3201, 0.9162], ["O", 0.3411, 0.0481, 0.8602], ["Al", 0.4246, 0.7289, 0.8815], ["O", 0.157, 0.3427, 0.8475], ["O", 0.3547, 0.6927, 0.6568], ["O", 0.704, 0.1461, 0.7073], ["O", 0.9755, 0.1226, 0.808], ["O", 0.4719, 0.49, 0.6566], ["O", 0.0043, 0.599, 0.7508], ["Al", 0.3883, 0.5457, 0.9342], ["Al", 0.52, 0.6533, 0.6791], ["Al", 0.8136, 0.0963, 0.8242], ["O", 0.8143, 0.8644, 0.7761], ["Al", 0.7981, 0.1655, 0.8953], ["Al", 0.0043, 0.3409, 0.6732], ["O", 0.8558, 0.1903, 0.6556]]}, "structure_after_r2scan": {"lattice_angstrom": [[9.228, 5.328, 0.0], [-9.228, 5.328, 0.0], [0.0, 0.0, 44.277]], "sites_fractional": [["Si", 0.9993, 0.4991, 0.6181], ["Si", 0.1741, 0.8388, 0.6195], ["Si", 0.9993, 0.9942, 0.6207], ["Si", 0.1645, 0.334, 0.6193], ["Si", 0.3375, 0.6701, 0.6195], ["Si", 0.3325, 0.1684, 0.6182], ["Si", 0.4979, 0.4971, 0.6186], ["Si", 0.6667, 0.8302, 0.6192], ["Si", 0.5063, 0.006, 0.6181], ["Si", 0.6705, 0.3342, 0.6183], ["Si", 0.8362, 0.6645, 0.6184], ["Si", 0.8358, 0.1694, 0.6189], ["C", 0.1687, 0.6684, 0.6061], ["C", 0.3366, 0.0037, 0.6043], ["C", 0.1634, 0.1651, 0.6054], ["C", 0.3336, 0.5008, 0.6052], ["C", 0.5029, 0.8354, 0.6048], ["C", 0.5016, 0.3332, 0.6052], ["C", 0.6673, 0.6636, 0.605], ["C", 0.8345, 0.9989, 0.6065], ["C", 0.6712, 0.17, 0.6037], ["C", 0.8344, 0.5002, 0.604], ["C", 0.0031, 0.8322, 0.6051], ["C", 0.0015, 0.3348, 0.6038], ["Si", 0.167, 0.6671, 0.5626], ["Si", 0.3337, 0.0006, 0.562], ["Si", 0.1651, 0.1658, 0.5625], ["Si", 0.3331, 0.5002, 0.5623], ["Si", 0.5007, 0.8337, 0.5623], ["Si", 0.5003, 0.3332, 0.5621], ["Si", 0.6665, 0.6657, 0.5622], ["Si", 0.8337, 0.9998, 0.5628], ["Si", 0.6676, 0.1674, 0.5618], ["Si", 0.8333, 0.4998, 0.5617], ["Si", 0.0008, 0.8332, 0.5623], ["Si", 0.0002, 0.3335, 0.5618], ["C", 0.1667, 0.5, 0.548], ["C", 0.3333, 0.8333, 0.548], ["C", 0.1667, 1.0, 0.548], ["C", 0.3333, 0.3333, 0.548], ["C", 0.5, 0.6667, 0.548], ["C", 0.5, 0.1667, 0.548], ["C", 0.6667, 0.5, 0.548], ["C", 0.8333, 0.8333, 0.548], ["C", 0.6667, 1.0, 0.548], ["C", 0.8333, 0.3333, 0.548], ["C", 0.0, 0.6667, 0.548], ["C", 0.0, 0.1667, 0.548], ["Si", 0.1667, 0.5, 0.5052], ["Si", 0.3333, 0.8333, 0.5052], ["Si", 0.1667, 1.0, 0.5052], ["Si", 0.3333, 0.3333, 0.5052], ["Si", 0.5, 0.6667, 0.5052], ["Si", 0.5, 0.1667, 0.5052], ["Si", 0.6667, 0.5, 0.5052], ["Si", 0.8333, 0.8333, 0.5052], ["Si", 0.6667, 1.0, 0.5052], ["Si", 0.8333, 0.3333, 0.5052], ["Si", 0.0, 0.6667, 0.5052], ["Si", 0.0, 0.1667, 0.5052], ["C", 0.1667, 0.6667, 0.491], ["C", 0.3333, 0.0, 0.491], ["C", 0.1667, 0.1667, 0.491], ["C", 0.3333, 0.5, 0.491], ["C", 0.5, 0.8333, 0.491], ["C", 0.5, 0.3333, 0.491], ["C", 0.6667, 0.6667, 0.491], ["C", 0.8333, 0.0, 0.491], ["C", 0.6667, 0.1667, 0.491], ["C", 0.8333, 0.5, 0.491], ["C", 0.0, 0.8333, 0.491], ["C", 0.0, 0.3333, 0.491], ["Si", 0.1667, 0.6667, 0.4483], ["Si", 0.3333, 0.0, 0.4483], ["Si", 0.1667, 0.1667, 0.4483], ["Si", 0.3333, 0.5, 0.4483], ["Si", 0.5, 0.8333, 0.4483], ["Si", 0.5, 0.3333, 0.4483], ["Si", 0.6667, 0.6667, 0.4483], ["Si", 0.8333, 0.0, 0.4483], ["Si", 0.6667, 0.1667, 0.4483], ["Si", 0.8333, 0.5, 0.4483], ["Si", 0.0, 0.8333, 0.4483], ["Si", 0.0, 0.3333, 0.4483], ["C", 1.0, 0.5, 0.4342], ["C", 0.1667, 0.8333, 0.4342], ["C", 0.0, 0.0, 0.4342], ["C", 0.1667, 0.3333, 0.4342], ["C", 0.3333, 0.6667, 0.4342], ["C", 0.3333, 0.1667, 0.4342], ["C", 0.5, 0.5, 0.4342], ["C", 0.6667, 0.8333, 0.4342], ["C", 0.5, 1.0, 0.4342], ["C", 0.6667, 0.3333, 0.4342], ["C", 0.8333, 0.6667, 0.4342], ["C", 0.8333, 0.1667, 0.4342], ["Si", 1.0, 0.5, 0.3915], ["Si", 0.1667, 0.8333, 0.3915], ["Si", 0.0, 0.0, 0.3915], ["Si", 0.1667, 0.3333, 0.3915], ["Si", 0.3333, 0.6667, 0.3915], ["Si", 0.3333, 0.1667, 0.3915], ["Si", 0.5, 0.5, 0.3915], ["Si", 0.6667, 0.8333, 0.3915], ["Si", 0.5, 1.0, 0.3915], ["Si", 0.6667, 0.3333, 0.3915], ["Si", 0.8333, 0.6667, 0.3915], ["Si", 0.8333, 0.1667, 0.3915], ["C", 0.1667, 0.6667, 0.3772], ["C", 0.3333, 0.0, 0.3772], ["C", 0.1667, 0.1667, 0.3772], ["C", 0.3333, 0.5, 0.3772], ["C", 0.5, 0.8333, 0.3772], ["C", 0.5, 0.3333, 0.3772], ["C", 0.6667, 0.6667, 0.3772], ["C", 0.8333, 0.0, 0.3772], ["C", 0.6667, 0.1667, 0.3772], ["C", 0.8333, 0.5, 0.3772], ["C", 0.0, 0.8333, 0.3772], ["C", 0.0, 0.3333, 0.3772], ["H", 0.1667, 0.6667, 0.3531], ["H", 0.3333, 0.0, 0.3531], ["H", 0.1667, 0.1667, 0.3531], ["H", 0.3333, 0.5, 0.3531], ["H", 0.5, 0.8333, 0.3531], ["H", 0.5, 0.3333, 0.3531], ["H", 0.6667, 0.6667, 0.3531], ["H", 0.8333, 0.0, 0.3531], ["H", 0.6667, 0.1667, 0.3531], ["H", 0.8333, 0.5, 0.3531], ["H", 0.0, 0.8333, 0.3531], ["H", 0.0, 0.3333, 0.3531], ["Si", 0.9963, 0.4957, 0.0012], ["Si", 0.1539, 0.8262, 0.9983], ["Si", 0.9949, 0.9968, 0.0014], ["Si", 0.1684, 0.3335, 1.0], ["Si", 0.3362, 0.6627, 0.9972], ["Si", 0.3315, 0.1663, 0.0003], ["Si", 0.4995, 0.5003, 0.0], ["Si", 0.664, 0.8344, 0.0002], ["Si", 0.5004, 0.0001, 0.9989], ["Si", 0.6645, 0.334, 0.0019], ["Si", 0.8267, 0.6611, 0.0008], ["Si", 0.8399, 0.1697, 1.0], ["C", 0.1666, 0.6652, 0.0118], ["C", 0.3282, 0.9953, 0.0122], ["C", 0.1649, 0.1647, 0.0141], ["C", 0.3334, 0.4987, 0.014], ["C", 0.4962, 0.8328, 0.0135], ["C", 0.4976, 0.3329, 0.015], ["C", 0.6646, 0.6668, 0.0143], ["C", 0.8317, 0.0008, 0.0145], ["C", 0.6686, 0.1672, 0.0134], ["C", 0.8315, 0.4983, 0.0155], ["C", 0.9937, 0.8297, 0.0145], ["C", 0.0028, 0.3346, 0.015], ["Si", 0.1675, 0.6668, 0.0559], ["Si", 0.3318, 0.9982, 0.056], ["Si", 0.1667, 0.1666, 0.0568], ["Si", 0.3334, 0.4998, 0.0566], ["Si", 0.4986, 0.833, 0.0563], ["Si", 0.4993, 0.3335, 0.0572], ["Si", 0.6663, 0.6667, 0.0568], ["Si", 0.8329, 0.0003, 0.057], ["Si", 0.6674, 0.1666, 0.0566], ["Si", 0.8328, 0.4995, 0.0575], ["Si", 0.9987, 0.8326, 0.057], ["Si", 0.0007, 0.3336, 0.0572], ["C", 0.1667, 0.5, 0.071], ["C", 0.3333, 0.8333, 0.071], ["C", 0.1667, 1.0, 0.071], ["C", 0.3333, 0.3333, 0.071], ["C", 0.5, 0.6667, 0.071], ["C", 0.5, 0.1667, 0.071], ["C", 0.6667, 0.5, 0.071], ["C", 0.8333, 0.8333, 0.071], ["C", 0.6667, 1.0, 0.071], ["C", 0.8333, 0.3333, 0.071], ["C", 0.0, 0.6667, 0.071], ["C", 0.0, 0.1667, 0.071], ["Si", 0.1667, 0.5, 0.1137], ["Si", 0.3333, 0.8333, 0.1137], ["Si", 0.1667, 1.0, 0.1137], ["Si", 0.3333, 0.3333, 0.1137], ["Si", 0.5, 0.6667, 0.1137], ["Si", 0.5, 0.1667, 0.1137], ["Si", 0.6667, 0.5, 0.1137], ["Si", 0.8333, 0.8333, 0.1137], ["Si", 0.6667, 1.0, 0.1137], ["Si", 0.8333, 0.3333, 0.1137], ["Si", 0.0, 0.6667, 0.1137], ["Si", 0.0, 0.1667, 0.1137], ["C", 0.1667, 0.6667, 0.128], ["C", 0.3333, 0.0, 0.128], ["C", 0.1667, 0.1667, 0.128], ["C", 0.3333, 0.5, 0.128], ["C", 0.5, 0.8333, 0.128], ["C", 0.5, 0.3333, 0.128], ["C", 0.6667, 0.6667, 0.128], ["C", 0.8333, 0.0, 0.128], ["C", 0.6667, 0.1667, 0.128], ["C", 0.8333, 0.5, 0.128], ["C", 0.0, 0.8333, 0.128], ["C", 0.0, 0.3333, 0.128], ["Si", 0.1667, 0.6667, 0.1706], ["Si", 0.3333, 0.0, 0.1706], ["Si", 0.1667, 0.1667, 0.1706], ["Si", 0.3333, 0.5, 0.1706], ["Si", 0.5, 0.8333, 0.1706], ["Si", 0.5, 0.3333, 0.1706], ["Si", 0.6667, 0.6667, 0.1706], ["Si", 0.8333, 0.0, 0.1706], ["Si", 0.6667, 0.1667, 0.1706], ["Si", 0.8333, 0.5, 0.1706], ["Si", 0.0, 0.8333, 0.1706], ["Si", 0.0, 0.3333, 0.1706], ["C", 1.0, 0.5, 0.1847], ["C", 0.1667, 0.8333, 0.1847], ["C", 0.0, 0.0, 0.1847], ["C", 0.1667, 0.3333, 0.1847], ["C", 0.3333, 0.6667, 0.1847], ["C", 0.3333, 0.1667, 0.1847], ["C", 0.5, 0.5, 0.1847], ["C", 0.6667, 0.8333, 0.1847], ["C", 0.5, 1.0, 0.1847], ["C", 0.6667, 0.3333, 0.1847], ["C", 0.8333, 0.6667, 0.1847], ["C", 0.8333, 0.1667, 0.1847], ["Si", 1.0, 0.5, 0.2275], ["Si", 0.1667, 0.8333, 0.2275], ["Si", 0.0, 0.0, 0.2275], ["Si", 0.1667, 0.3333, 0.2275], ["Si", 0.3333, 0.6667, 0.2275], ["Si", 0.3333, 0.1667, 0.2275], ["Si", 0.5, 0.5, 0.2275], ["Si", 0.6667, 0.8333, 0.2275], ["Si", 0.5, 1.0, 0.2275], ["Si", 0.6667, 0.3333, 0.2275], ["Si", 0.8333, 0.6667, 0.2275], ["Si", 0.8333, 0.1667, 0.2275], ["C", 0.1667, 0.6667, 0.2417], ["C", 0.3333, 0.0, 0.2417], ["C", 0.1667, 0.1667, 0.2417], ["C", 0.3333, 0.5, 0.2417], ["C", 0.5, 0.8333, 0.2417], ["C", 0.5, 0.3333, 0.2417], ["C", 0.6667, 0.6667, 0.2417], ["C", 0.8333, 0.0, 0.2417], ["C", 0.6667, 0.1667, 0.2417], ["C", 0.8333, 0.5, 0.2417], ["C", 0.0, 0.8333, 0.2417], ["C", 0.0, 0.3333, 0.2417], ["H", 0.1667, 0.6667, 0.2659], ["H", 0.3333, 0.0, 0.2659], ["H", 0.1667, 0.1667, 0.2659], ["H", 0.3333, 0.5, 0.2659], ["H", 0.5, 0.8333, 0.2659], ["H", 0.5, 0.3333, 0.2659], ["H", 0.6667, 0.6667, 0.2659], ["H", 0.8333, 0.0, 0.2659], ["H", 0.6667, 0.1667, 0.2659], ["H", 0.8333, 0.5, 0.2659], ["H", 0.0, 0.8333, 0.2659], ["H", 0.0, 0.3333, 0.2659], ["O", 0.3839, 0.9656, 0.8046], ["O", 0.4, 0.5812, 0.7095], ["O", 0.9906, 0.1974, 0.9057], ["O", 0.3581, 0.3741, 0.9134], ["Al", 0.405, 0.125, 0.8236], ["Al", 0.1643, 0.9335, 0.8699], ["Al", 0.7217, 0.2879, 0.8447], ["O", 0.1003, 0.4732, 0.8002], ["Be", 0.0473, 0.3595, 0.8265], ["Be", 0.1632, 0.7128, 0.7411], ["Al", 0.9455, 0.4819, 0.7835], ["Be", 0.1896, 0.0167, 0.6713], ["Al", 0.6253, 0.1767, 0.6779], ["Al", 0.2581, 0.219, 0.7713], ["Al", 0.0994, 0.9509, 0.7342], ["O", 0.1495, 0.1019, 0.9226], ["O", 0.8343, 0.0496, 0.8616], ["Al", 0.7264, 0.683, 0.9024], ["O", 0.7503, 0.9963, 0.9141], ["Be", 0.8339, 0.501, 0.6711], ["Al", 0.3141, 0.4313, 0.875], ["O", 0.2803, 0.6709, 0.7542], ["O", 0.2129, 0.042, 0.7045], ["Al", 0.7545, 0.744, 0.7397], ["Al", 0.3709, 0.9952, 0.7657], ["Be", 0.5428, 0.0329, 0.7191], ["Be", 0.8236, 0.4527, 0.9019], ["O", 0.7428, 0.657, 0.8622], ["O", 0.4398, 0.845, 0.8522], ["O", 0.0751, 0.0302, 0.8625], ["Be", 0.9291, 0.0306, 0.773], ["O", 0.8153, 0.4488, 0.8659], ["O", 0.2898, 0.5572, 0.9003], ["Al", 0.5956, 0.8689, 0.9312], ["O", 0.5658, 0.6976, 0.9118], ["O", 0.1973, 0.8715, 0.7512], ["Be", 0.657, 0.4937, 0.9501], ["O", 0.3537, 0.6473, 0.961], ["O", 0.1615, 0.8727, 0.9067], ["O", 0.9489, 0.6014, 0.9148], ["Be", 0.819, 0.5011, 0.7393], ["Al", 0.8406, 0.2394, 0.7343], ["Be", 0.3131, 0.2121, 0.9265], ["O", 0.4621, 0.8739, 0.9068], ["Be", 0.5034, 0.3657, 0.898], ["Al", 0.8463, 0.8012, 0.6799], ["O", 0.2024, 0.866, 0.6568], ["Al", 0.1232, 0.1585, 0.8332], ["O", 0.8699, 0.2749, 0.8278], ["O", 0.8471, 0.496, 0.705], ["O", 0.9269, 0.844, 0.7176], ["O", 0.8313, 0.1044, 0.7596], ["O", 0.9791, 0.4836, 0.6554], ["Al", 0.4753, 0.9918, 0.8763], ["O", 0.5346, 0.0039, 0.7545], ["O", 0.6523, 0.1436, 0.8719], ["O", 0.0867, 0.0798, 0.7581], ["O", 0.8417, 0.6541, 0.6561], ["O", 0.8147, 0.6281, 0.9636], ["Be", 0.4423, 0.8505, 0.8168], ["Al", 0.0648, 0.917, 0.9349], ["Al", 0.5684, 0.5514, 0.8437], ["O", 0.1713, 0.3276, 0.9629], ["Be", 0.9624, 0.6243, 0.9497], ["O", 0.1513, 0.338, 0.6561], ["O", 0.9954, 0.3633, 0.7116], ["O", 0.5876, 0.7558, 0.751], ["O", 0.3495, 0.1708, 0.9632], ["O", 0.3722, 0.3234, 0.7085], ["O", 0.0495, 0.743, 0.8601], ["O", 0.7445, 0.5811, 0.7548], ["O", 0.8961, 0.8481, 0.9096], ["Al", 0.8764, 0.615, 0.8469], ["O", 0.5125, 0.5027, 0.9625], ["O", 0.3178, 0.1761, 0.6553], ["Al", 0.9311, 0.0157, 0.8898], ["O", 0.6313, 0.6119, 0.8067], ["O", 0.5819, 0.2603, 0.822], ["O", 0.6632, 0.4961, 0.9139], ["O", 0.6501, 0.3381, 0.964], ["O", 0.4917, 0.1427, 0.7052], ["Al", 0.5073, 0.1738, 0.947], ["Be", 0.7455, 0.5854, 0.7891], ["Be", 0.3752, 0.3262, 0.6741], ["O", 0.5212, 0.0266, 0.654], ["Be", 0.0604, 0.7177, 0.8954], ["O", 0.3021, 0.4078, 0.7635], ["O", 0.6587, 0.9564, 0.8044], ["O", 0.9999, 0.9631, 0.6581], ["Be", 0.3717, 0.172, 0.7172], ["O", 0.6588, 0.8394, 0.9645], ["O", 0.8626, 0.5621, 0.8082], ["Al", 0.2908, 0.7857, 0.6806], ["O", 0.5151, 0.0244, 0.9617], ["O", 0.4425, 0.864, 0.7057], ["O", 0.4648, 0.3853, 0.8637], ["Be", 0.3587, 0.4378, 0.7269], ["O", 0.1502, 0.6752, 0.7047], ["O", 0.4437, 0.6003, 0.8555], ["Al", 0.0394, 0.1723, 0.9426], ["O", 0.0986, 0.7993, 0.9619], ["Al", 0.2808, 0.5572, 0.7824], ["Al", 0.6253, 0.7704, 0.7906], ["Be", 0.6714, 0.0233, 0.7706], ["O", 0.2714, 0.1755, 0.8115], ["O", 0.8071, 0.3512, 0.7596], ["O", 0.9714, 0.4859, 0.9639], ["Be", 0.8881, 0.3345, 0.9469], ["O", 0.6676, 0.8035, 0.6559], ["O", 0.6863, 0.3432, 0.6561], ["O", 0.4583, 0.2075, 0.9121], ["O", 0.6828, 0.6929, 0.7013], ["O", 0.4312, 0.7053, 0.8015], ["Al", 0.4346, 0.7352, 0.7317], ["O", 0.878, 0.1959, 0.9631], ["O", 0.3709, 0.159, 0.756], ["Be", 0.0087, 0.5311, 0.7143], ["O", 0.992, 0.999, 0.9642], ["O", 0.8165, 0.3126, 0.9161], ["O", 0.3468, 0.0374, 0.86], ["Al", 0.4283, 0.7191, 0.8815], ["O", 0.1614, 0.3335, 0.8469], ["O", 0.3513, 0.6863, 0.6565], ["O", 0.7104, 0.1329, 0.7074], ["O", 0.9809, 0.1112, 0.8079], ["O", 0.4782, 0.484, 0.6566], ["O", 0.0067, 0.5888, 0.7508], ["Al", 0.3845, 0.536, 0.9346], ["Al", 0.5277, 0.6483, 0.679], ["Al", 0.8193, 0.0844, 0.8243], ["O", 0.8198, 0.8539, 0.7757], ["Al", 0.8039, 0.1582, 0.8952], ["Al", 0.9997, 0.3366, 0.6727], ["O", 0.8448, 0.1898, 0.6554]]}, "definitions": "The barrier for holes is the channel's valence edge less the insulator's, and that for electrons is the insulator's conduction edge less the channel's. By our own rule, the glass's valence edge passes over one filled level for every 20 anions, which in oxides usually puts it 0.2 to 0.7 eV under the highest, and with nitrogen can put it further. Its conduction edge passes over up to as many empty levels that are spread over fewer than ten atoms.", "run_times": ["r²SCAN and HSE06 on the channel's crystal (8 atoms): 8 s on 16 vCPUs (Intel Xeon).", "melt, quench and vibrations of the glass with PET-MAD, 6 runs (131 atoms): 3,506 to 3,653 s each on 4 vCPUs (AMD EPYC).", "r²SCAN relaxation of the glass in the DFT code, 6 runs (131 atoms): 141 to 347 s each on 16 vCPUs (AMD EPYC, Intel Xeon).", "levels of the glass in the DFT code, once with HSE06 and twice with dielectric-dependent PBE0, 6 runs (131 atoms): 194 to 247 s each on 16 vCPUs (AMD EPYC, Intel Xeon).", "melt and quench of the insulator on the channel with PET-MAD, 10 runs (302 atoms): 880 to 2,530 s each on 16 vCPUs (AMD EPYC, Intel Xeon).", "r²SCAN relaxation of the stack in the DFT code, 10 runs (398 atoms): 113 to 286 s each on 16 vCPUs (AMD EPYC, Intel Xeon)."]}